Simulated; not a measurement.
{"material": "perovskite BaZrO₃ with 1 Ga for Zr and 1 interstitial H in 8 formula units, in the lowest arrangement found, stress-free", "wanted": "its permittivity, soft modes and gap, as a capacitor's dielectric", "series": ["perovskite BaMO₃ with 1 Ga for M and 1 interstitial H in 8 formula units, in the lowest arrangement found, stress-free: M changes", "perovskite BaZrO₃ with 1 M for Zr and 1 interstitial H in 8 formula units, in the lowest arrangement found, stress-free: M changes", "perovskite BaZrO₃ with 1 Ga for Zr in 8 formula units, made neutral, in the lowest arrangement found, stress-free: what makes it neutral changes", "perovskite AZrO₃ with 1 Ga for Zr and 1 interstitial H in 8 formula units, in the lowest arrangement found, stress-free: A changes"], "method": "Plane-wave PAW DFT in VASP 6.6.1 (a patched build, r10 and r13), at 0 K and without spin, in a neutral periodic cell, Ba₈Zr₇GaHO₂₄. It has a cutoff of 600 eV, mostly the GW potentials, a correction for Pulay stress, and 8 k-points, moved a quarter of a step off Γ. The learned potential PET-MAD relaxed all 4 distinct arrangements of the added and missing atoms. It then searched for distortions from 37 shaken starts, and PBEsol relaxed its lowest minimum. Each functional relaxed the atoms and the lattice itself, and went on downhill wherever a vibration at Γ was unstable, alone or with a strain, whose stiffness was taken from the learned potential. So only distortions with this cell's period were tried. Force constants are by central differences: along all 120 directions in PBEsol, and along the soft and polar ones (24 in r²SCAN+rVV10 and 30 in the LDA) in the others, with PBEsol's between the rest. Optical permittivities and Born charges are by perturbation theory, which VASP doesn't have for meta-GGAs. So each permittivity that is labelled r²SCAN+rVV10 has that functional's structure and forces, but PBEsol's optical part and Born charges on that structure. For fields of 1 MV/cm, the atoms are relaxed at fixed strain under the field's forces on their zero-field Born charges, with the symmetry that the field leaves. Gaps are on a finer mesh through Γ. A hybrid's is for the r²SCAN+rVV10 structure, as PBEsol's gap there plus the hybrid's change from it on a coarse mesh. The dielectric-dependent hybrid is PBE0 with its share of exact exchange set to 1 over PBEsol's mean optical permittivity there. In r²SCAN+rVV10 the force on an atom of Ga has a numerical ripple as it crosses the real-space grid. That was measured by sliding the whole crystal rigidly, at one k-point, and taken off the force constants, though some of it remains in the structure and in the values in a field. ", "definitions": "Permittivities are relative and at fixed strain, for one domain with classical ions at 0 K, and have no part from moving walls, hopping defects or carriers. a, b and c are the conventional axes of the ideal perovskite structure, as this cell deforms them. Where it shears them, values along a, b and c are along the three perpendicular directions that lie nearest to them. A mean is a third of the trace. A numerical range is for every force constant being 0.1 eV/Å² stiffer or softer, and a permittivity is given as over a value where a direction that carries a dipole is too flat to resolve. The permittivity between two fields is the change in electric displacement over the change in field, each applied to the relaxed cell. An axis's soft mode is the lowest transverse vibration that gives at least a tenth of the ions' permittivity along it, or else the one that gives most. Where several give about a tenth, a slight change in the forces can change which that is. A negative frequency is an imaginary one. A polar distortion is one that allows a polarisation which the ions on their ideal sites wouldn't, and may be only a dopant's off-centring. Shifts are from the nearest ideal sites, less the anions' mean shift. Their polarisation has no part from the electrons, and includes that of the atoms that move around a dopant or vacancy, which isn't ferroelectricity. Space groups hold within 0.012 Å, and coordinations are Hoppe's effective ones. A cell's framework is the bonds of the cations on Zr's sites, up to 1.3 times each one's mean length. The cell counts as its phase while it keeps most of the ideal framework's bonds, gains few others, and keeps roughly its shape, so it may be tilted, distorted, or rebuilt around a dopant.", "known_errors": ["Against measurements, where the first method is judged by marks that were set beforehand. In these checks alone, a cell with any polar distortion counts as having a 1/ε of 0, since none of the measured crystals is ferroelectric.", "1/ε of zirconates, hafnates, scandates and like perovskites at room temperature, in r²SCAN+rVV10, PBEsol and the LDA: 22 values are off by a mean 10%, 13% and 11%, or with signs −2.5%, −8% and −2.3% (mark 20%). That passes.", "1/ε between undoped oxides or their axes, in r²SCAN+rVV10, PBEsol and the LDA: 20 changes are off by 23%, 24% and 26% of their mean size (mark 50%); the sign is right in 20, 20 and 20 of 20 (mark 80%). That passes. Scored again afterwards, with each polar cell's own permittivity: 20 changes are off by 24%, 26% and 26% of their mean size; the sign is right in 20, 19 and 20 of 20.", "1/ε with doping or alloying, in rutile, perovskites and MgO, where Al in rutile has only a sign, in r²SCAN+rVV10, PBEsol and the LDA: 7 changes are off by 132%, 122% and 136% of their mean size (mark 50%); the sign is right in 8, 5 and 7 of 10 (mark 80%). That misses. Scored again afterwards, with each polar cell's own permittivity: 7 changes are off by 62%, 72% and 63% of their mean size; the sign is right in 8, 6 and 7 of 10.", "The permittivity in a field has no check against measurements for such oxides.", "Undoped oxides' soft modes at room temperature, in r²SCAN+rVV10, PBEsol and the LDA: 11 values are off by a mean 17%, 27% and 15%, or with signs −14%, −27% and −9% (mark 15%). That misses.", "Undoped oxides' lattice constants at room temperature, in r²SCAN+rVV10, PBEsol and the LDA: 12 values are off by a mean 0.2%, 0.3% and 1.2%, or with signs −0.2%, −0.3% and −1.2% (mark 0.5%). That passes.", "Undoped oxides' optical permittivity, which for the first method is PBEsol's on its structure, in r²SCAN+rVV10, PBEsol and the LDA: 7 values are off by a mean 15%, 16% and 15%, or with signs 15%, 16% and 15% (mark 10%). That misses.", "Undoped oxides' gaps, mostly optical ones, in HSE06, the dielectric-dependent hybrid, r²SCAN+rVV10, PBEsol and the LDA: 18 values are off by a mean 8%, 6%, 29%, 42% and 40%, or with signs −2.6%, 3.0%, −29%, −42% and −40% (mark 10%); 11 changes are off by 38%, 20%, 38%, 48% and 43% of their mean size (mark 50%); the sign is right in 10, 11, 10, 9 and 10 of 11 (mark 80%). That passes.", "A ferroelectric cell's permittivity is that of one frozen domain. So a dopant or strain that makes it more polar can lower it here, and yet raise it at room temperature, by bringing the Curie point nearer. No such permittivity has a check against measurements.", "A finer k-mesh moved a soft mode's force constant by up to 0.1 eV/Å² in rutile, anatase and SrTiO₃, which is about 3% of a permittivity of 100, and 30% of one of 1,000. Equivalent axes can differ by as much. Four cases were repeated whole on finer meshes, which moved their gaps by under 1%.", "In the first 63 repeats in Quantum ESPRESSO, with other potentials, PBEsol's 1/ε differed by a median 3%. Soft crystals differed more: KTaO₃'s permittivity was about 330 here and 2,500 there, and BaO's 109 and 75.", "A doped cell is one arrangement, and not an average over them. So the arrangement, and the cell's shape, can decide the sign of a change, and of a trend with the share.", "The learned potential slightly favours polar forms. Of the first 135 cells that were searched again from another seed, two ended lower, by 1 and 4 meV per formula unit. "], "doubts": ["Some of these results are doubtful; see the notes after them."], "static_permittivity_along_a_b_c": {"r²SCAN+rVV10": [44.5, 42.2, 39.7], "PBEsol": [52.9, 45.7, 45.4], "LDA": [48.3, 42.2, 40.5]}, "mean_static_permittivity": {"r²SCAN+rVV10": 42.1, "PBEsol": 48.0, "LDA": 43.7}, "principal_static_permittivities": {"r²SCAN+rVV10": [39.7, 42.2, 44.5], "PBEsol": [45.3, 45.6, 53.1], "LDA": [40.3, 40.6, 50.1]}, "optical_permittivity_along_a_b_c": {"PBEsol on the r²SCAN+rVV10 structure": [4.82, 4.88, 4.87], "PBEsol": [4.82, 4.9, 4.87], "LDA": [4.82, 4.88, 4.86]}, "along a (the most polarisable axis in PBEsol)": {"static_permittivity's_numerical_range": {"r²SCAN+rVV10": [43.0, 46.2], "PBEsol": [50.3, 55.7], "LDA": [45.5, "no upper bound"]}, "permittivity_between_fields_of_±1_MV_per_cm": {"r²SCAN+rVV10": 44.2, "PBEsol": 52.7, "LDA": 48.6}, "polarisation_gained_in_each_field_uC_per_cm2": {"r²SCAN+rVV10": [3.79, 3.86], "PBEsol": [4.51, 4.65], "LDA": [4.38, 4.05]}, "energy_stored_in_each_field_J_per_cm3": {"r²SCAN+rVV10": [1.87, 1.93], "PBEsol": [2.24, 2.31], "LDA": [2.23, 2.01]}}, "soft_mode_along_a_b_c_per_cm": {"r²SCAN+rVV10": [111, 122, 118], "PBEsol": [103, 184, 110], "LDA": [108, 131, 118]}, "its_share_of_the_ions'_permittivity": {"r²SCAN+rVV10": [0.27, 0.19, 0.26], "PBEsol": [0.14, 0.21, 0.32], "LDA": [0.18, 0.18, 0.19]}, "the_cell's_lowest_and_highest_optical_vibration_per_cm": {"PBEsol": [21, 2952]}, "gap_eV": {"r²SCAN+rVV10": 3.67, "PBEsol": 3.2, "LDA": 3.23, "HSE06": 4.7, "dielectric-dependent hybrid": 5.05}, "dielectric-dependent_hybrid's_share_of_exact_exchange": 0.206, "space_group": {"r²SCAN+rVV10": "Pm, barely polar", "PBEsol": "P1, barely polar", "LDA": "P1, barely polar"}, "a_b_c_A": {"r²SCAN+rVV10": [4.192, 4.179, 4.164], "PBEsol": [4.173, 4.174, 4.145], "LDA": [4.143, 4.138, 4.111]}, "angles_deg": {"r²SCAN+rVV10": [90.0, 90.5, 90.0], "PBEsol": [90.0, 90.6, 90.0], "LDA": [90.0, 90.6, 89.9]}, "volume_per_formula_unit_A3": {"r²SCAN+rVV10": 72.95, "PBEsol": 72.2, "LDA": 70.47}, "mean_polar_shift_of_Zr_along_a_b_c_A": {"r²SCAN+rVV10": [0.028, 0.0, -0.006], "PBEsol": [0.029, 0.0, -0.006], "LDA": [0.025, 0.001, -0.006]}, "polarisation_of_the_ions'_shifts_by_formal_charges_uC_per_cm2": {"r²SCAN+rVV10": 0.8, "PBEsol": 0.9, "LDA": 0.4}, "mean_angle_at_the_anions_that_join_octahedra_deg": {"r²SCAN+rVV10": 175.9, "PBEsol": 172.7, "LDA": 171.1}, "what_explains_them_in_r²SCAN+rVV10": {"by_element": {"Ba": {"mean_bond_A": 2.947, "shortest_bond_A": 2.807, "coordination": 11.8, "largest_shift_A": 0.1, "mean_PBEsol_born_charge_along_a_b_c_e": [2.78, 2.73, 2.75]}, "Zr": {"mean_bond_A": 2.095, "shortest_bond_A": 2.012, "coordination": 6.0, "largest_shift_A": 0.11, "mean_PBEsol_born_charge_along_a_b_c_e": [5.88, 6.04, 6.03]}, "Ga": {"mean_bond_A": 2.029, "shortest_bond_A": 1.921, "coordination": 5.6, "largest_shift_A": 0.19, "mean_PBEsol_born_charge_along_a_b_c_e": [3.51, 4.02, 3.88]}, "O": {"largest_shift_A": 0.22, "mean_PBEsol_born_charge_along_a_b_c_e": [-2.82, -2.85, -2.87]}, "H": {"mean_bond_A": 0.982, "shortest_bond_A": 0.982, "coordination": 1.0, "largest_shift_A": 0.48, "mean_PBEsol_born_charge_along_a_b_c_e": [0.82, 0.37, 0.72]}}, "framework's_bonds": {"ideal": 48, "lost": 0, "new": 0}, "valence_edge": {"over_the_mean_potential_at_the_oxygen_cores_eV": 121.92, "elements'_shares": {"O": 0.99}}, "conduction_edge": {"over_the_mean_potential_at_the_oxygen_cores_eV": 125.6, "elements'_shares": {"Zr": 0.89, "Ba": 0.06, "O": 0.05}}}, "changes": {"from": "perovskite BaZrO₃, stress-free", "1000 over the mean static permittivity": {"r²SCAN+rVV10": 3.1, "PBEsol": 2.8, "LDA": 2.4, "methods_agree_on_the_sign": "yes"}, "the permittivity between fields of ±1 MV/cm along the most polarisable axis": {"r²SCAN+rVV10": -4.2, "PBEsol": -3.5, "LDA": -1.2, "methods_agree_on_the_sign": "too close to tell"}, "the gap, in eV": {"r²SCAN+rVV10": -0.07, "PBEsol": -0.05, "LDA": -0.05, "HSE06": -0.05, "dielectric-dependent hybrid": -0.02, "methods_agree_on_the_sign": "too close to tell"}}, "r²SCAN+rVV10_structure": {"cell_A": [[8.385, 0.0, -0.036], [0.0, 8.358, 0.0], [-0.036, 0.0, 8.327]], "fractional_positions": {"Ba": "0.0067 0.0014 0.9987; 0.0094 0.0005 0.5023; 0.0067 0.4986 0.9987; 0.0094 0.4995 0.5023; 0.4960 0.0037 0.9935; 0.5029 0.9900 0.4948; 0.4960 0.4963 0.9935; 0.5029 0.5100 0.4948", "Zr": "0.2544 0.2500 0.2536; 0.2519 0.7500 0.2482; 0.2511 0.7500 0.7501; 0.7513 0.2500 0.2496; 0.7629 0.2500 0.7472; 0.7538 0.7500 0.2466; 0.7523 0.7500 0.7494", "Ga": "0.2312 0.2500 0.7605", "O": "0.2412 0.2500 0.9982; 0.0025 0.2500 0.2635; 0.2517 0.0001 0.2521; 0.2745 0.2500 0.5121; 0.0027 0.2500 0.7404; 0.2468 0.0050 0.7540; 0.2614 0.7500 0.0001; 0.0028 0.7500 0.2385; 0.2517 0.4999 0.2521; 0.2427 0.7500 0.4996; 0.0009 0.7500 0.7586; 0.2468 0.4950 0.7540; 0.7514 0.2500 0.9962; 0.5013 0.2500 0.2387; 0.7523 0.0003 0.2490; 0.7343 0.2500 0.5002; 0.4937 0.2500 0.7501; 0.7494 0.0011 0.7482; 0.7410 0.7500 0.9980; 0.5018 0.7500 0.2590; 0.7523 0.4997 0.2490; 0.7606 0.7500 0.4986; 0.5007 0.7500 0.7388; 0.7494 0.4989 0.7482", "H": "0.4472 0.2500 0.6414"}}, "notes_on_the_results": {"doubts": ["In the LDA a vibration that carries a dipole is so soft that the static permittivity along a (the most polarisable axis in PBEsol) is uncertain by more than 20%.", "In r²SCAN+rVV10 and PBEsol a vibration is so flat that the space group, and the directions of any tilts or polarisation, aren't settled."]}, "run_times": ["a search with the learned potential PET-MAD (41 atoms): 192 s on 16 vCPUs (Intel Xeon).", "PBEsol relaxation in VASP, 3 runs (41 atoms): 143 to 1,236 s each on 32 vCPUs (AMD EPYC, Intel Xeon).", "PBEsol forces on displaced atoms in VASP, 15 runs (41 atoms): 1,244 to 3,134 s each on 32 vCPUs (AMD EPYC, Intel Xeon).", "r²SCAN+rVV10 relaxation in VASP, 2 runs (41 atoms): 2,210 to 2,224 s each on 32 vCPUs (AMD EPYC, Intel Xeon).", "PBEsol permittivity and Born charges by perturbation theory in VASP, 2 runs (41 atoms): 1,834 to 2,089 s each on 32 vCPUs (AMD EPYC, Intel Xeon).", "r²SCAN+rVV10 forces on displaced atoms in VASP, 7 runs (41 atoms): 977 to 2,125 s each on 32 vCPUs (AMD EPYC, Intel Xeon).", "r²SCAN+rVV10 forces on a crystal that slides across the grid in VASP, 2 runs (41 atoms): 481 to 3,650 s each on 16 vCPUs (AMD EPYC).", "r²SCAN+rVV10 relaxation under constant forces in VASP, 3 runs (41 atoms): 1,417 to 2,512 s each on 32 vCPUs (AMD EPYC).", "r²SCAN+rVV10 levels on a fine mesh in VASP (41 atoms): 873 s on 32 vCPUs (Intel Xeon).", "PBEsol relaxation under constant forces in VASP, 2 runs (41 atoms): 709 to 834 s each on 32 vCPUs (AMD EPYC, Intel Xeon).", "PBEsol levels on a fine mesh in VASP, 2 runs (41 atoms): 570 to 707 s each on 32 vCPUs (AMD EPYC, Intel Xeon).", "LDA relaxation in VASP (41 atoms): 1,037 s on 32 vCPUs (Intel Xeon).", "LDA forces on displaced atoms in VASP, 5 runs (41 atoms): 637 to 2,562 s each on 32 vCPUs (AMD EPYC).", "LDA permittivity and Born charges by perturbation theory in VASP (41 atoms): 1,717 s on 32 vCPUs (AMD EPYC).", "LDA relaxation under constant forces in VASP, 2 runs (41 atoms): 459 to 546 s each on 32 vCPUs (AMD EPYC, Intel Xeon).", "LDA levels on a fine mesh in VASP (41 atoms): 484 s on 32 vCPUs (Intel Xeon).", "HSE06 single point in VASP (41 atoms): 931 s on 32 vCPUs (Intel Xeon).", "dielectric-dependent hybrid single point in VASP (41 atoms): 958 s on 32 vCPUs (AMD EPYC)."]}